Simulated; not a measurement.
{"formula": "Y3ZrCo8", "space_group": "R3m", "property": "orbital make-up of the electronic states", "method": {"name": "r²SCAN, with Löwdin's projections of the states", "program": "our DFT code", "known_error": "In our tests on 61 crystals, our DFT code and VASP agreed within 0.05 eV on a centre and 1 point on a share nine times in ten, but another choice of orbitals often changes a share by 10 to 60% of itself, and typically moves a centre by 0.1 eV, or by 0.3 for an early metal's d and 0.7 for a metal's p."}, "notes": ["Our DFT code projects the states on free atoms' orbitals, made orthogonal by Löwdin's method, and our own script averages over energy, so counts and shares are approximate.", "A shell's centre is the mean energy of the middle 80% of its filled states, over all its element's atoms, and its marks are the means around their 10% and 90% points. Its count includes its share of the bonds, so a formally empty shell has one too.", "Energies are from the Fermi level, and states are counted down to −12 eV, or −17 for Y 4d and Zr 4d. A shell may have gaps between its marks, so its centre is a mean and needn't be a level. Weight in a distant band can pull a mark far out, and the centre too.", "Densities of states are of both spins, and are converged to about 5%, except beside narrow peaks and in dips. Those at the Fermi level are averaged over about 0.1 eV, so beside a steep edge they take in its tail.", "The rest of the states lies in shells that aren't named, such as most elements' outer s, or in no orbital, as between the atoms. Most metals' empty p shells aren't projected on, so their neighbours' counts and shares take in part of that weight.", "The d shell of Y is wide enough to take in part of the neighbours' states, so its weight in the filled states and at the Fermi level can be too high.", "The remaining notes are on the crystal's structure and ground state.", "r²SCAN puts the magnetic metals Cr, Fe and Co too low in energy beside many of their compounds, so one that has been made can seem unstable, most of all where that element is among its competing phases.", "r²SCAN can give a metal moments that are too large, or that the real one lacks, and can choose the wrong order."], "values": {"filled_shells": {"Y 4d": {"electrons_per_atom": 2.4, "centre_eV": -2.46, "lower_mark_eV": -4.6, "upper_mark_eV": -0.7}, "Zr 4d": {"electrons_per_atom": 3.1, "centre_eV": -2.42, "lower_mark_eV": -4.4, "upper_mark_eV": -0.7}, "Co 3d": {"electrons_per_atom": 7.8, "centre_eV": -2.21, "lower_mark_eV": -3.7, "upper_mark_eV": -0.7}}, "states_at_the_fermi_level_per_eV_per_atom": 0.95, "mean_states_per_eV_per_atom_in_ranges_from_the_fermi_level": {"−1.5 to 0 eV": 1.17, "−0.3 to 0 eV": 1.07, "0 to 0.3 eV": 0.6, "0 to 1.5 eV": 1.0}, "shares_at_the_fermi_level_percent": {"Co 3d": 73, "Y 4d": 10, "Zr 4d": 5, "the rest": 13}, "states_at_the_fermi_level_per_eV_per_atom_of_its_element": {"Y 4d": 0.36, "Zr 4d": 0.58, "Co 3d": 1.03}}, "structure": {"cell": {"a": 5.032, "c": 24.563}, "sites": [["Y", "3a", 0, 0, 0], ["Y", "3a", 0, 0, 0.1255], ["Y", "3a", 0, 0, 0.4998], ["Zr", "3a", 0, 0, 0.6245], ["Co", "3a", 0, 0, 0.3121], ["Co", "3a", 0, 0, 0.8121], ["Co", "9b", 0.1654, 0.8346, 0.8977], ["Co", "9b", 0.1683, 0.8317, 0.3937]], "relaxed_in": "r²SCAN", "starting_structure": "a calculated one from the Alexandria database"}, "ground_state": {"method": "r²SCAN", "program": "our DFT code", "energy_above_hull_meV_per_atom": 65, "magnetic_order": "ferrimagnetic"}, "notes_on_the_results": {"notes": ["Within 1.5 eV of the Fermi level the density of states, per eV and atom and averaged over about 0.1 eV, is highest (2.13) at the lower end of that range. Within 1.5 eV of the Fermi level it is lowest (0.46) at +0.25 eV."]}, "run_times": {"this_property": ["Our DFT code, r²SCAN single point with density of states (12 atoms, 8×8×8 k-mesh, 15×15×15 k-mesh for the density of states, spin-polarised): 3.2 min on 16 vCPUs (AMD EPYC)."]}}